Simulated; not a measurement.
{"formula": "K3CaPu2O6", "space_group": "C2/m", "property": "orbital make-up of the electronic states", "method": {"name": "r²SCAN+U (U = 1 eV on Pu), with Löwdin's projections of the states", "program": "dft", "known_error": "We haven't tested it with a U on an f shell, and without a U another choice of orbitals often changes a share by 10 to 60% of itself, and typically moves a centre by 0.1 eV, or by 0.3 for an early metal's d and 0.7 for a metal's p."}, "notes": ["The DFT code projects the states on free atoms' orbitals, made orthogonal by Löwdin's method, and our own script averages over energy, so counts and shares are approximate.", "A shell's centre is the mean energy of the middle 80% of its filled states, over all its element's atoms, and its marks are the means around their 10% and 90% points. Its count includes its share of the bonds, so a formally empty shell has one too.", "What a shell has below the lowest energy that is counted, as in the 2s bands of N, O and F, is left out, so its count can be short.", "Energies are from the Fermi level, and states are counted down to −12 eV, or −17 for K 3p. A shell may have gaps between its marks, so its centre is a mean and needn't be a level. Weight in a distant band can pull a mark far out, and the centre too.", "The U lowers the filled states of the shell that it acts on and raises the empty ones, so these figures depend on its size.", "In reality the 5f states of Pu are much changed by spin–orbit coupling and by correlation, which are left out, so their figures are only a rough guide.", "Densities of states are of both spins, and are converged to about 5%, except beside narrow peaks and in dips. Those at the Fermi level are averaged over about 0.1 eV, so beside a steep edge they take in its tail.", "The empty d shell of K isn't projected on, though those of Ca, Sr and Ba are. So the other atoms' figures take in part of that weight, and can read up to about a fifth higher than they would beside one of those three.", "The rest of the states lies in shells that aren't named, such as most elements' outer s, or in no orbital, as between the atoms. Most metals' empty p shells aren't projected on, so their neighbours' counts and shares take in part of that weight.", "The empty d shell of Ca is projected on for the shares, and not for the counts.", "The d shells of Ca and Pu are wide enough to take in part of the neighbours' states, so their weight in the filled states and at the Fermi level can be too high.", "The remaining notes are on the crystal's structure and ground state.", "r²SCAN+U can choose the wrong magnetic order, or give one to a crystal that really has none."], "caution": "The crystal's structure or ground state is in some doubt; see the notes after the results.", "structure": {"cell": {"a": 6.149, "b": 10.557, "c": 6.505, "beta": 108.04}, "sites": [["K", "2a", 0, 0, 0], ["K", "4g", 0, 0.338, 0], ["Ca", "2d", 0, 0.5, 0.5], ["Pu", "4h", 0, 0.167, 0.5], ["O", "4i", 0.2214, 0, 0.6907], ["O", "8j", 0.2372, 0.3266, 0.6891]], "relaxed_in": "r²SCAN+U (U = 1 eV on Pu)", "starting_structure": "a calculated one from the Alexandria database"}, "values": {"filled_shells": {"K 3p": {"electrons_per_atom": 5.9, "centre_eV": -15.02, "lower_mark_eV": -15.3, "upper_mark_eV": -14.9}, "Pu 6d": {"electrons_per_atom": 1.4, "centre_eV": -4.54, "lower_mark_eV": -5.2, "upper_mark_eV": -3.5}, "Pu 5f": {"electrons_per_atom": 5.0, "centre_eV": -1.84, "lower_mark_eV": -3.9, "upper_mark_eV": -0.7}, "O 2p": {"electrons_per_atom": 5.0, "centre_eV": -3.96, "lower_mark_eV": -4.9, "upper_mark_eV": -3.1}}, "states_at_the_fermi_level_per_eV_per_atom": 0.31, "mean_states_per_eV_per_atom_in_ranges_from_the_fermi_level": {"−1.5 to 0 eV": 0.3, "−0.3 to 0 eV": 0.28, "0 to 0.3 eV": 0.22, "0 to 1.5 eV": 0.23}, "shares_at_the_fermi_level_percent": {"Pu 5f": 88, "O 2p": 7, "Pu 6d": 2, "Ca 3d": 1, "the rest": 3}, "states_at_the_fermi_level_per_eV_per_atom_of_its_element": {"Ca 3d": 0.031, "Pu 6d": 0.033, "Pu 5f": 1.63, "O 2p": 0.045}}, "ground_state": {"method": "r²SCAN+U", "program": "dft", "energy_above_hull_meV_per_atom": 0, "magnetic_order": "ferromagnetic", "kind_of_order_is_decided_in_this_method": false}, "notes_on_the_results": {"notes": ["Within 1.5 eV of the Fermi level the density of states, per eV and atom and averaged over about 0.1 eV, is highest (0.96) at −1.30 eV. It stays above half of that from −1.88 to −1.07 eV, which reaches beyond those 1.5 eV. Unaveraged, it is under 0.002, as in a gap or a very light band, from about −1.03 to −0.18 eV.", "The remaining notes are on the crystal's structure and ground state.", "The ground state's moments on plutonium are the spins alone, without the orbital moments that spin–orbit coupling brings. The real moments on plutonium, and their order, may be quite different, or they may vanish.", "The magnetic order is undecided, since the lowest states are too close to rank with confidence.", "The electrons with a U may settle in several states, and this is the lowest that a search found in this cell.", "The ground state's Fermi level lies about 0.2 eV above a gap of about 0.9 eV, with 1 electron between them for every 12 atoms, and about 0.4 eV below a gap of about 0.3 eV, with 1 hole between them for every 12 atoms.", "The crystal comes out as a metal with its U, which suits insulators: a U favours moments, and an order of charges or orbitals that would open a gap can be missed.", "Spin–orbit coupling takes the ground state's density of states at the Fermi level from 0.31 to 0.39 per eV per atom."]}, "run_times": {"this_property": ["r²SCAN+U single point with density of states, 2 runs (12 atoms, 294 k-points, 1,859-point k-mesh for the density of states, spin-polarised): 75 to 97 s each on 16 vCPUs (AMD EPYC).", "Of these, the runs added for the analysis of the shells (methods run: r²SCAN+U) used 20 vCPU-minutes.", "Of these, the runs added for the analysis of the Fermi level (methods run: r²SCAN+U) used 26 vCPU-minutes.", "A calculation may also rest on runs that weren't added for it."]}}